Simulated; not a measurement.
{"formula": "Co13Pt3", "space_group": "P-6m2", "property": "magnetic ground state among collinear orders", "method": {"name": "r²SCAN", "program": "dft", "known_error": "On metals of V to Ni other than oxides and halides in our tests, it told rightly whether a magnet has a net moment or is an antiferromagnet in 82 of 96, made strong magnets' net moments 14% too large on average, and gave moments to 13 of 22 that have no magnetic order. Its competing phases and elements may have used one too. Put on one zero, their energies agreed within 0.13 meV per atom in nine of ten, but about one magnetic run in fifty ended in another state."}, "notes": ["The moments are spins alone, and a site's is that within a sphere whose radius is about 0.4 of its atom's shortest bond.", "A label such as Co1 counts that element's sites, in the structure's order.", "The values with spin–orbit coupling rest on a further run, with no atom moved and the spins started along c. All the others leave it out.", "Moments that are too large can reverse the polarisation's sign, as they do in iron.", "r²SCAN puts the magnetic metals Cr, Fe and Co too low in energy beside many of their compounds, so one that has been made can seem unstable, most of all where that element is among its competing phases.", "In our tests r²SCAN made most magnetic metals' net moments too large, a few by over half. A weak moment can be several times too large, and even a large one may not be real."], "caution": "Some of these results are doubtful; see the notes after them.", "values": {"magnetic_order": "ferromagnetic", "kind_of_order_is_decided_in_this_method": true, "net_moment_μB_per_formula_unit": 25.66, "magnetisation_T": 1.59, "site_moments_μB": {"Co1": 1.94, "Co2": 2.04, "Co3": 2.06, "Co4": 2.02, "Pt1": 0.4, "Pt2": 0.36}, "spin_polarisation_at_fermi_level_percent": -68, "with_spin_orbit": {"sizes_of_spin_moments_μB": {"Co": {"from": 1.93, "to": 2.04}, "Pt": 0.37}, "net_spin_moment_μB_per_formula_unit": 25.37}, "without_it_on_the_same_k_points": {"sizes_of_spin_moments_μB": {"Co": {"from": 1.93, "to": 2.04}, "Pt": 0.37}, "net_spin_moment_μB_per_formula_unit": 25.38}, "list_of_orders": [{"order": "parallel spins", "energy_meV_per_magnetic_atom": 0}, {"order": "spins opposed in none of the Co1–Co4 pairs at 2.49 Å, none of the Co2–Co4 pairs at 2.51 Å and all of the Co3–Co4 pairs at 2.54 Å", "energy_meV_per_magnetic_atom": 148}, {"order": "spins opposed in none of the Co1–Co4 pairs at 2.49 Å, all of the Co2–Co4 pairs at 2.51 Å and none of the Co3–Co4 pairs at 2.54 Å", "energy_meV_per_magnetic_atom": 177}]}, "structure": {"cell": {"a": 5.125, "c": 8.257}, "sites": [["Co", "1a", 0, 0, 0], ["Co", "3j", 0.4937, 0.5063, 0], ["Co", "3k", 0.8425, 0.1575, 0.5], ["Co", "6n", 0.163, 0.837, 0.2454], ["Pt", "1d", "1/3", "2/3", 0.5], ["Pt", "2i", "2/3", "1/3", 0.2503]], "relaxed_in": "r²SCAN", "starting_structure": "a calculated one from the Alexandria database"}, "ground_state": {"method": "r²SCAN", "program": "dft", "energy_above_hull_meV_per_atom": 40}, "notes_on_the_results": {"notes": ["By their coarse meshes of k-points, the list's energies can be several meV off.", "The polarisation is averaged over about 0.1 eV, and is negative since it favours the minority spin.", "This is the lowest state found from 13 collinear starts. The list's distances and energies, per Co, are from rougher runs with fewer k-points, on the structure relaxed from parallel spins. With the two compared states relaxed and with the full k-points, the best other state lies 124 meV per Co higher. The list leaves out further states, from +178 up."]}}